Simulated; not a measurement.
{"material": "amorphous SiO₂/largely crystalline HfO₂ with an oxide layer of P, at 3.6×10¹⁴ cations/cm²", "family": "thinner and thicker dipole layers between amorphous silica and largely crystalline hafnia", "design": {"dopant": "P", "codopant": null, "share": 50, "cations": 4}, "added_cations_1e14_per_cm2": {"P": 3.63}, "method": "Learned potentials made this structure. NEP89 quenched the two films, and PET-MAD relaxed them, and then, with every mass set to 25 u, melted the middle of the stack at 5000 K, held it at 3200 K for 4.5 ps, cooled it to 1400 K in 9 ps and then to 100 K, and relaxed it. r²SCAN at 500 eV (PAW, Γ point, dipole correction) then relaxed it for up to 12 steps, towards 0.12 eV/Å. Atoms tagged 0 stayed where the potentials put them, and those tagged 2 moved as one body. The undoped stacks' and crystalline oxides' values were calculated beforehand in the DFT code, with the same PAW files. A threshold shift is the vacuum step of a blank, which is the same stack with a layer of HfO₂, less this stack's. In trials with P alone, at eight cations a cell, no chain of bonds joined the silica to the hafnia in 3 of 16 cells. The shift of such a cell is that of two separate faces with the oxide between them, and not of a bonded gate stack. The blank's layer has as many cations as this one. What HSE06 adds to the blank is taken from a blank with eight. No cell was tested for whether bonds still join the silica to the hafnia.", "check_against_measurements": "At this dose the method failed its check. With La, Al and Y, mean shifts from the blank were 0.165 V off, where predicting no shift gives 0.166, though the three came out in the measured order. From the stack with no layer, which wasn't the check's zero, they were 0.05 V off. The measured values were interpolated or scaled from other doses, and the other elements and quantities are unchecked at this one. No measured shift was compared for P.", "limits": "There is no silicon channel, gate metal or fixed charge, and the layer was put at the interface by hand. The potentials have no explicit long-range electrostatics. PET-MAD's energies favour large dipoles more than r²SCAN's do, so it probably exaggerates differences between layers. The slab's free faces can set its gap. The melt's height is fixed by an assumed volume for each oxide, which the added thickness mostly repeats.", "note": "This is one small glass. Its step scatters from glass to glass by 0.6 to 1.2 V, depending on the layer, so only the mean of many is a prediction. A state's shares are as the DFT code divides it among the atoms, and another division would give other shares.", "zero_of_the_shifts": "The blank only adds HfO₂ to HfO₂, which should shift nothing, yet its vacuum step lies 0.21 ± 0.05 V from that of the stack with no layer, for an unknown cause. So the zero of these shifts is unsure by about that much, and those from the blank were mostly more negative than the measured ones.", "threshold_shift_of_all_cells_V": {"mean": -0.43, "standard_error": 0.091, "cells": 123, "mean_from_the_stack_with_no_layer": -0.207}, "r2SCAN": {"vacuum_step_hafnia_less_silica_eV": -0.599, "slab_gap_eV": 4.007, "highest_filled_state_shares": {"O": 0.95, "Si": 0.0, "Hf": 0.05, "P": 0.0}, "lowest_empty_state_shares": {"O": 0.37, "Si": 0.0, "Hf": 0.61, "P": 0.02}, "threshold_shift_V": -0.777, "largest_force_left_eV_per_angstrom": 0.108, "dopants": {"P": {"effective_coordination_number": 3.96, "oxygen_bond_angstrom": 1.543, "share_of_its_oxygens_on_Si": 0.0, "share_of_its_oxygens_on_Hf": 1.0}}, "Si_O_Si_bridges": 46, "oxygens_on_one_Si": 4, "O_O_bonds": 0}, "structure_from_the_learned_potentials": {"cell_angstrom": [10.5, 10.5, 28.0], "elements": "O O O O Si O O Si O O O Si O O Si O O Si O O O O O O O O O O Si O Si O Si O O Si O Si O O O O Si O Si O O Si O O Si Si Si O O Si O O O O O Si Si O Si Si O Si Si Si O O O O O O O O O O Hf Hf Hf Hf Hf O Hf O O Hf Hf O O O O O O O O Hf O O O Hf Hf O Hf O O Hf Hf O Hf O O Hf O O O O O O Hf O O Hf Hf Hf O O Hf Hf Hf O Hf O O O O O O O O O P O O O O O P O P O P O O O", "tags": "01000010101100001000110010110110011101110110101010101000111111100011011021212121222121112212122222112212122111122221211112211211211122221111122111111111111111", "positions_angstrom": [[1.927, 1.31, 7.437], [5.237, 9.229, 16.86], [3.949, 4.829, 5.666], [0.362, 1.265, 5.316], [1.901, 1.433, 5.804], [4.692, 8.739, 5.182], [6.852, 6.5, 12.145], [2.369, 4.428, 5.796], [1.258, 1.306, 11.87], [0.579, 6.617, 7.24], [0.311, 6.496, 11.554], [5.443, 6.776, 12.926], [9.398, 4.539, 7.017], [5.057, 4.369, 7.867], [8.849, 8.543, 5.862], [2.846, 0.21, 5.29], [1.138, 9.061, 11.736], [0.757, 1.27, 8.554], [10.086, 7.746, 5.14], [2.122, 8.178, 5.661], [9.474, 10.406, 11.672], [8.682, 4.921, 11.222], [7.41, 8.107, 5.229], [7.438, 3.297, 8.242], [5.244, 2.785, 9.837], [5.612, 6.641, 6.476], [4.812, 7.859, 9.288], [2.388, 7.416, 10.184], [5.364, 5.053, 6.436], [0.534, 3.857, 11.676], [4.623, 2.674, 11.33], [6.166, 9.104, 7.3], [8.04, 3.655, 6.765], [3.075, 3.208, 11.337], [0.041, 5.105, 9.345], [8.876, 8.385, 9.046], [9.86, 1.13, 7.749], [0.534, 10.484, 11.257], [4.541, 1.116, 11.717], [1.078, 2.55, 9.532], [2.357, 2.89, 5.242], [8.291, 9.845, 9.476], [7.485, 6.018, 10.749], [6.804, 4.389, 5.955], [1.542, 2.708, 11.092], [1.598, 4.3, 7.252], [4.149, 9.141, 11.409], [5.981, 8.136, 5.992], [6.73, 10.106, 11.527], [1.528, 5.65, 5.041], [5.19, 10.319, 11.046], [9.491, 1.085, 6.162], [6.088, 3.842, 8.98], [8.904, 10.156, 5.71], [3.611, 9.394, 7.488], [0.962, 7.053, 5.723], [5.572, 8.173, 13.704], [10.381, 8.132, 9.582], [8.024, 7.199, 9.812], [0.79, 0.068, 9.638], [6.466, 5.083, 9.95], [8.1, 0.24, 10.865], [3.901, 7.736, 10.638], [8.875, 8.168, 7.436], [4.966, 9.235, 8.379], [0.256, 5.11, 7.755], [4.325, 6.63, 11.75], [10.314, 5.094, 10.939], [3.306, 9.262, 5.888], [0.921, 7.78, 10.762], [5.204, 10.445, 9.41], [8.444, 2.309, 5.942], [2.556, 6.541, 22.897], [7.14, 7.131, 15.855], [2.552, 1.292, 22.9], [3.018, 3.509, 15.726], [6.054, 8.981, 22.955], [7.968, 4.936, 17.257], [4.301, 1.331, 20.945], [6.262, 7.834, 18.742], [9.555, 5.17, 21.425], [4.304, 2.585, 22.529], [0.805, 7.833, 22.527], [6.856, 5.139, 15.47], [7.803, 7.834, 22.527], [0.725, 0.188, 17.187], [0.709, 6.563, 18.807], [9.363, 2.618, 18.568], [7.803, 1.334, 20.944], [0.804, 2.583, 22.528], [0.37, 1.469, 18.795], [2.555, 8.982, 22.959], [9.252, 7.554, 18.241], [0.806, 4.055, 21.139], [0.8, 1.333, 20.943], [2.554, 3.733, 22.957], [9.553, 6.538, 22.897], [7.801, 6.584, 20.942], [2.46, 8.529, 15.924], [2.537, 9.624, 17.668], [6.052, 6.54, 22.897], [9.554, 3.729, 22.95], [8.158, 1.641, 13.729], [2.556, 10.42, 21.43], [9.717, 9.329, 17.449], [6.054, 1.292, 22.9], [6.054, 5.17, 21.426], [1.387, 2.741, 17.444], [6.025, 5.39, 19.316], [7.848, 6.254, 18.785], [6.559, 8.885, 15.264], [7.804, 9.307, 21.139], [6.054, 10.42, 21.429], [9.555, 8.978, 22.95], [6.055, 3.732, 22.954], [7.633, 2.925, 17.591], [4.302, 6.582, 20.94], [9.631, 5.374, 19.354], [4.487, 5.959, 16.811], [1.946, 6.59, 14.515], [6.249, 2.383, 18.838], [4.304, 4.055, 21.14], [4.304, 7.832, 22.527], [3.681, 3.312, 18.19], [8.348, 1.549, 16.234], [7.804, 2.585, 22.528], [4.507, 1.609, 18.92], [7.646, 3.15, 12.532], [4.304, 9.305, 21.14], [3.544, 8.228, 18.626], [3.429, 5.429, 15.342], [4.294, 6.451, 18.795], [9.556, 10.42, 21.427], [0.808, 9.306, 21.141], [2.554, 5.17, 21.427], [7.804, 4.056, 21.138], [2.496, 5.614, 19.287], [6.257, 3.436, 16.142], [7.905, 4.484, 13.96], [2.613, 0.436, 19.28], [0.986, 8.502, 18.354], [9.554, 1.288, 22.9], [0.803, 6.581, 20.943], [8.447, 9.887, 14.996], [7.814, 0.826, 14.994], [6.321, 0.505, 15.018], [5.065, 5.654, 14.103], [0.012, 8.033, 15.731], [1.535, 6.3, 16.836], [5.693, 10.285, 19.092], [1.394, 7.43, 15.719], [7.972, 1.856, 10.921], [6.188, 9.223, 18.087], [5.703, 3.36, 12.33], [2.838, 2.708, 17.035], [3.46, 1.254, 16.973], [7.55, 9.563, 17.466], [9.653, 10.388, 19.214]]}, "structure_after_r2SCAN": {"cell_angstrom": [10.5, 10.5, 28.0], "elements": "O O O O Si O O Si O O O Si O O Si O O Si O O O O O O O O O O Si O Si O Si O O Si O Si O O O O Si O Si O O Si O O Si Si Si O O Si O O O O O Si Si O Si Si O Si Si Si O O O O O O O O O O Hf Hf Hf Hf Hf O Hf O O Hf Hf O O O O O O O O Hf O O O Hf Hf O Hf O O Hf Hf O Hf O O Hf O O O O O O Hf O O Hf Hf Hf O O Hf Hf Hf O Hf O O O O O O O O O P O O O O O P O P O P O O O", "tags": "01000010101100001000110010110110011101110110101010101000111111100011011021212121222121112212122222112212122111122221211112211211211122221111122111111111111111", "positions_angstrom": [[1.927, 1.31, 7.437], [5.65, 9.01, 16.758], [3.949, 4.829, 5.666], [0.362, 1.265, 5.316], [1.901, 1.433, 5.804], [4.692, 8.739, 5.182], [6.898, 6.506, 12.073], [2.369, 4.428, 5.796], [1.239, 1.305, 11.859], [0.579, 6.617, 7.24], [0.297, 6.497, 11.562], [5.47, 6.69, 12.845], [9.398, 4.539, 7.017], [5.057, 4.369, 7.867], [8.849, 8.543, 5.862], [2.846, 0.21, 5.29], [1.122, 9.063, 11.737], [0.757, 1.27, 8.554], [10.086, 7.746, 5.14], [2.122, 8.178, 5.661], [9.462, 10.425, 11.591], [8.698, 4.898, 11.13], [7.41, 8.107, 5.229], [7.438, 3.297, 8.242], [5.211, 2.734, 9.791], [5.612, 6.641, 6.476], [4.8, 7.845, 9.254], [2.372, 7.41, 10.18], [5.364, 5.053, 6.436], [0.537, 3.859, 11.669], [4.6, 2.637, 11.292], [6.166, 9.104, 7.3], [8.04, 3.655, 6.765], [3.06, 3.188, 11.294], [0.088, 5.119, 9.342], [8.865, 8.365, 9.038], [9.86, 1.13, 7.749], [0.529, 10.481, 11.234], [4.504, 1.086, 11.695], [1.044, 2.552, 9.526], [2.357, 2.89, 5.242], [8.244, 9.809, 9.441], [7.496, 5.984, 10.686], [6.804, 4.389, 5.955], [1.525, 2.702, 11.081], [1.598, 4.3, 7.252], [4.148, 9.099, 11.39], [5.981, 8.136, 5.992], [6.725, 10.106, 11.518], [1.528, 5.65, 5.041], [5.178, 10.29, 11.046], [9.491, 1.085, 6.162], [6.074, 3.802, 8.972], [8.904, 10.156, 5.71], [3.611, 9.394, 7.488], [0.962, 7.053, 5.723], [5.555, 8.098, 13.604], [10.36, 8.131, 9.6], [8.003, 7.144, 9.714], [0.829, 0.056, 9.619], [6.447, 5.021, 9.965], [8.075, 0.238, 10.804], [3.901, 7.7, 10.611], [8.875, 8.168, 7.436], [4.966, 9.235, 8.379], [0.256, 5.11, 7.755], [4.358, 6.556, 11.662], [10.327, 5.097, 10.93], [3.306, 9.262, 5.888], [0.913, 7.778, 10.772], [5.2, 10.437, 9.41], [8.444, 2.309, 5.942], [3.08, 6.237, 22.733], [7.411, 7.009, 15.565], [3.076, 0.988, 22.736], [3.472, 3.24, 15.588], [6.578, 8.677, 22.792], [8.352, 4.74, 17.033], [4.825, 1.027, 20.782], [6.784, 7.535, 18.513], [10.079, 4.866, 21.262], [4.829, 2.28, 22.366], [1.33, 7.529, 22.363], [7.031, 5.009, 15.396], [8.327, 7.53, 22.363], [1.209, -0.086, 17.063], [1.23, 6.273, 18.664], [9.843, 2.307, 18.243], [8.328, 1.03, 20.781], [1.329, 2.279, 22.364], [0.852, 1.218, 18.632], [3.079, 8.678, 22.795], [9.76, 7.269, 18.123], [1.33, 3.751, 20.975], [1.324, 1.029, 20.78], [3.079, 3.429, 22.793], [10.077, 6.234, 22.734], [8.326, 6.28, 20.779], [2.889, 8.304, 15.719], [3.055, 9.338, 17.513], [6.577, 6.236, 22.734], [10.079, 3.425, 22.787], [8.136, 1.6, 13.507], [3.081, 10.116, 21.267], [10.207, 9.056, 17.378], [6.578, 0.987, 22.736], [6.578, 4.866, 21.263], [1.933, 2.476, 17.36], [6.545, 5.09, 19.159], [8.367, 5.957, 18.644], [6.784, 8.737, 15.003], [8.328, 9.003, 20.976], [6.578, 10.116, 21.266], [10.079, 8.674, 22.787], [6.579, 3.428, 22.79], [8.092, 2.676, 17.285], [4.826, 6.277, 20.777], [10.157, 5.061, 19.168], [4.986, 5.614, 16.634], [2.26, 6.402, 14.279], [6.798, 2.049, 18.593], [4.828, 3.751, 20.976], [4.828, 7.528, 22.364], [4.243, 3.017, 18.022], [8.741, 1.279, 15.91], [8.329, 2.28, 22.364], [5.058, 1.305, 18.758], [7.635, 3.141, 12.393], [4.828, 9.001, 20.977], [4.025, 7.888, 18.438], [3.663, 5.205, 15.305], [4.815, 6.142, 18.644], [10.08, 10.116, 21.264], [1.332, 9.002, 20.977], [3.079, 4.866, 21.263], [8.328, 3.752, 20.975], [3.008, 5.302, 19.096], [6.656, 3.184, 15.946], [7.994, 4.45, 13.786], [3.159, 0.107, 19.121], [1.492, 8.212, 18.203], [10.079, 0.984, 22.736], [1.328, 6.277, 20.779], [8.536, 9.745, 14.435], [7.975, 0.67, 14.726], [6.503, 0.385, 15.013], [5.191, 5.523, 13.981], [0.418, 7.834, 15.599], [2.033, 6.073, 16.606], [6.247, 9.973, 18.958], [1.798, 7.246, 15.496], [7.934, 1.846, 10.765], [6.7, 8.945, 17.899], [5.683, 3.333, 12.272], [3.366, 2.415, 16.896], [3.956, 0.966, 16.802], [8.038, 9.301, 17.233], [10.15, 10.116, 19.088]]}, "run_times": ["melt and quench of 2 cells with the learned potential PET-MAD, 64 runs (158 atoms): 2,179 to 6,415 s each on 4 vCPUs (AMD EPYC, Intel Xeon).", "r²SCAN relaxation, 128 runs (158 atoms): 103 to 735 s each on 16 vCPUs (AMD EPYC, Intel Xeon).", "HSE06 single point, 4 runs (158 atoms): 361 to 470 s each on 16 vCPUs (AMD EPYC)."]}